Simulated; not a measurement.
{"formula": "Sc3Mg7", "space_group": "C2/m", "property": "electric field gradients and quadrupole couplings", "method": {"name": "r²SCAN", "program": "dft", "known_error": "In our tests on 74 crystals, 83 quadrupole couplings of various elements lay typically 10% from the measured ones, and within 25% four times in five, though small ones can be far off."}, "notes": ["The gradients are for atoms at rest. Vzz is the tensor's principal value of largest size. A coupling is the size of eQVzz/h, for the isotope's tabulated quadrupole moment Q (Stone, IAEA, INDC(NDS)-0833, 2021). A site's number counts its element's sites in the structure's order."], "caution": "Some of these results are doubtful; see the notes after them.", "structure": {"cell": {"a": 15.55, "b": 4.968, "c": 6.215, "beta": 107.86}, "sites": [["Sc", "2a", 0, 0, 0], ["Sc", "4i", 0.2033, 0, 0.7976], ["Mg", "2c", 0, 0, 0.5], ["Mg", "4i", 0.1995, 0, 0.2949], ["Mg", "4i", 0.3958, 0, 0.6111], ["Mg", "4i", 0.4024, 0, 0.1157]], "relaxed_in": "r²SCAN", "starting_structure": "a calculated one from the Alexandria database"}, "values": {"sites": {"Sc1": {"Vzz_1e21_V_per_m2": -2.4, "asymmetry": 0.25, "Vzz_axis": "at 71° to its shortest bond (to Mg)", "isotope": "45Sc", "quadrupole_coupling_size_MHz": 12.8, "highest_NQR_line_MHz": 2.72}, "Sc2": {"Vzz_1e21_V_per_m2": 0.55, "asymmetry": 0.59, "Vzz_axis": "along b", "isotope": "45Sc", "quadrupole_coupling_size_MHz": 2.95, "highest_NQR_line_MHz": 0.608}, "Mg1": {"Vzz_1e21_V_per_m2": -0.88, "asymmetry": 0.71, "isotope": "25Mg", "quadrupole_coupling_size_MHz": 4.25, "highest_NQR_line_MHz": 1.18}, "Mg2": {"Vzz_1e21_V_per_m2": -0.39, "asymmetry": 0.66, "isotope": "25Mg", "quadrupole_coupling_size_MHz": 1.87, "highest_NQR_line_MHz": 0.524}, "Mg3": {"Vzz_1e21_V_per_m2": 0.8, "asymmetry": 0.23, "isotope": "25Mg", "quadrupole_coupling_size_MHz": 3.84, "highest_NQR_line_MHz": 1.14}, "Mg4": {"Vzz_1e21_V_per_m2": 0.69, "asymmetry": 0.15, "isotope": "25Mg", "quadrupole_coupling_size_MHz": 3.31, "highest_NQR_line_MHz": 0.988}}}, "ground_state": {"method": "r²SCAN", "program": "dft", "energy_above_hull_meV_per_atom": 8, "magnetic_order": "none"}, "notes_on_the_results": {"notes": ["At Mg1, Mg2, Mg3 and Mg4, a coarser mesh of k-points may change the gradient by up to a quarter, or by 0.04 × 10²¹ V/m² where it is small."]}, "run_times": {"this_property": ["r²SCAN single point with electric field gradients, 2 runs (10 atoms): 15 s (960 k-points) and 24 s (1,944 k-points) on 16 vCPUs (AMD EPYC)."]}}